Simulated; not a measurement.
{"formula": "Eu2IBr3", "space_group": "P6_3mc", "property": "orbital make-up of the electronic states", "method": {"name": "r²SCAN+rVV10, with Löwdin's projections of the states", "program": "our DFT code", "known_error": "In our tests on 61 crystals, our DFT code and VASP agreed within 0.05 eV on a centre and 1 point on a share nine times in ten, but another choice of orbitals often changes a share by 10 to 60% of itself, and typically moves a centre by 0.1 eV, or by 0.3 for an early metal's d and 0.7 for a metal's p."}, "notes": ["Our DFT code projects the states on free atoms' orbitals, made orthogonal by Löwdin's method, and our own script averages over energy, so counts and shares are approximate.", "A shell's centre is the mean energy of the middle 80% of its filled states, over all its element's atoms, and its marks are the means around their 10% and 90% points. Its count includes its share of the bonds, so a formally empty shell has one too.", "Energies are from the valence-band top, and states are counted down to −12 eV, or −17 for Eu 5d, I 5p and Br 4p. A shell may have gaps between its marks, so its centre is a mean and needn't be a level. Weight in a distant band can pull a mark far out, and the centre too.", "The shares of the highest filled and the lowest empty state are means over any states that are degenerate with them. Those within 0.3 eV can differ, since a flatter band nearby can outweigh that state.", "The rest of the states lies in shells that aren't named, such as most elements' outer s, or in no orbital, as between the atoms. Most metals' empty p shells aren't projected on, so their neighbours' counts and shares take in part of that weight.", "The d shell of Eu is wide enough to take in part of the neighbours' states, so its weight in the filled states can be too high.", "These states are calculated without spin–orbit coupling, which would split Br 4p, Eu 4f and I 5p.", "The remaining notes are on the crystal's structure and ground state.", "r²SCAN can make the volume of a compound of divalent Eu 5% too small.", "r²SCAN puts europium's filled 4f states too high, so the real gap may be much wider than r²SCAN's.", "With spin–orbit coupling a gap in r²SCAN+rVV10 is usually too narrow, so it needn't be nearer the real one than the gap without.", "r²SCAN+rVV10 can choose the wrong magnetic order, or give one to a crystal that really has none."], "caution": "The crystal's structure or ground state is in some doubt; see the notes after the results.", "structure": {"cell": {"a": 4.516, "c": 25.201}, "sites": [["Eu", "2b", "1/3", "2/3", 0], ["Eu", "2b", "1/3", "2/3", 0.263], ["I", "2b", "1/3", "2/3", 0.5756], ["Br", "2a", 0, 0, 0.2022], ["Br", "2a", 0, 0, 0.4402], ["Br", "2b", "1/3", "2/3", 0.8248]], "relaxed_in": "r²SCAN+rVV10", "starting_structure": "a calculated one from the Open Quantum Materials Database"}, "values": {"filled_shells": {"Eu 5d": {"electrons_per_atom": 1.2, "centre_eV": null, "lower_mark_eV": null, "upper_mark_eV": -3.6}, "Eu 4f": {"electrons_per_atom": 7.0, "centre_eV": -0.13, "lower_mark_eV": -0.2, "upper_mark_eV": -0.1}, "I 5p": {"electrons_per_atom": 5.3, "centre_eV": -3.71, "lower_mark_eV": -4.8, "upper_mark_eV": -3.3}, "Br 4p": {"electrons_per_atom": 5.4, "centre_eV": -4.66, "lower_mark_eV": -5.4, "upper_mark_eV": -3.9}}, "shares_within_0.3_eV_of_the_valence_band_top_percent": {"Eu 4f": 99}, "shares_within_0.3_eV_of_the_conduction_band_bottom_percent": {"Eu 5d": 83, "Br 4p": 5, "I 5p": 2, "Eu 4f": 1, "the rest": 9}, "shares_of_the_highest_filled_state_percent": {"Eu 4f": 96, "I 5p": 2, "Br 4p": 2}, "shares_of_the_lowest_empty_state_percent": {"Eu 5d": 85, "Br 4p": 5, "I 5p": 1, "the rest": 9}, "other_spins_edge_below_the_valence_band_top_eV": 3.03, "other_spins_edge_above_the_conduction_band_bottom_eV": 0.57, "top_and_bottom_have_opposite_spins": false}, "ground_state": {"method": "r²SCAN+rVV10", "program": "our DFT code", "energy_above_hull_meV_per_atom": 66, "magnetic_order": "ferromagnetic", "kind_of_order_is_decided_in_this_method": false}, "notes_on_the_results": {"notes": ["Part of Eu 5d lies far down, among the s bands, which pull its lower mark down to −16.3 eV, and can pull its centre too, which comes out at −6.22 eV, so neither is given as a value.", "The remaining notes are on the crystal's structure and ground state.", "The magnetic order is undecided, since the lowest states are too close to rank with confidence.", "The gap depends on the order: in r²SCAN+rVV10 and on the same k-points, another state, with opposed spins and no net moment, has a gap that is 0.05 eV wider."]}, "run_times": {"this_property": ["Our DFT code, r²SCAN+rVV10 single point with density of states (12 atoms, 147 k-points, 588-point k-mesh for the density of states, spin-polarised): 2.7 min on 16 vCPUs (Intel Xeon)."]}}